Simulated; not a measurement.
{"formula": "Rb8H3Cl4F", "space_group": "R-3m", "property": "effective masses", "method": {"name": "r²SCAN+rVV10 without spin–orbit coupling or phonons, as the bare bands' conductivity masses, averaged over each edge's carriers at 300 K", "program": "The DFT code and BoltzTraP2 26.3.1", "known_error": "We have no test on bands as narrow as its holes', whose masses depend strongly on the functional, and whose real carriers often hop as small polarons, while in our tests the electrons' masses of 12 semiconductors were 8% off HSE06's."}, "notes": ["A carrier's mass is the harmonic mean over directions.", "The distance to the next band is the least at one k-point, among the states within 0.1 eV of the edge.", "A density-of-states mass gives the effective density of states at 300 K, and can lie under the conductivity mass where a band isn't parabolic.", "Spin–orbit coupling splits a degenerate valence top, and can make the holes' density-of-states mass lighter.", "Values are capped at 50 mₑ. A heavier mass is only rough, and the interpolation's noise can make it far too light.", "The calculated cell is nearly 4 copies of a smaller one. That folds the bands, so the next band can be the same one, brought from another wavevector.", "The remaining notes are on the crystal's structure and ground state.", "The gap in r²SCAN+rVV10 is typically 20 to 30% too narrow, by our tests."], "values": {"electron_mass_mₑ": 0.61, "electron_masses_by_direction_mₑ": {"in the ab plane": 0.59, "along c": 0.65}, "electron_density_of_states_mass_mₑ": 0.59, "effective_density_of_conduction_states_at_300_K_per_cm3": 1.1e+19, "distance_to_the_next_conduction_band_eV": 0.33, "hole_mass_mₑ": 20, "hole_masses_by_direction_mₑ": {"in the ab plane": 15, "along c": "over 50"}, "hole_density_of_states_mass_mₑ": 15, "effective_density_of_valence_states_at_300_K_per_cm3": 1.5e+21, "distance_to_the_next_valence_band_eV": 0.0}, "structure": {"cell": {"a": 8.746, "c": 21.643}, "sites": [["Rb", "6c", 0, 0, 0.2413], ["Rb", "18h", 0.1629, 0.8371, 0.5732], ["H", "9d", 0.5, 0, 0.5], ["Cl", "3a", 0, 0, 0], ["Cl", "9e", 0.5, 0, 0], ["F", "3b", 0, 0, 0.5]], "relaxed_in": "r²SCAN+rVV10", "starting_structure": "a calculated one from the Alexandria database"}, "ground_state": {"method": "r²SCAN+rVV10", "program": "dft", "energy_above_hull_meV_per_atom": 21, "magnetic_order": "none"}, "notes_on_the_results": {"notes": ["Holes: 15.1 mₑ in the ab plane and 61 along c, with a harmonic mean of 20.1. Their density-of-states mass, with all bands and valleys, is 15.5 mₑ. Two bands meet at the edge, to within 5 meV."]}, "run_times": {"this_property": ["r²SCAN+rVV10 single point with band energies, 5 runs (16 atoms, 3×3×3 k-mesh): from 5 s (bands at 19 k-points) to 15 s (bands at 80 k-points) on 16 vCPUs, summing to 52 s.", "BoltzTraP2, band interpolation and Boltzmann transport (16 atoms, 5 bands, 193 irreducible k-points): 4 s on 4 vCPUs (AMD EPYC).", "Together these used 14 vCPU-minutes."]}}